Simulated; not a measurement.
{"property": "capture of carriers at a defect's level", "host": "α-quartz SiO₂", "formula": "SiO2", "space_group": "P3_221", "defect": "Hf on a site of Si next to an interstitial H", "symbol": "Hf_Si–H_i", "level": "(0/-1)", "method": "Every value is calculated by DFT, and not measured, in our plane-wave PAW DFT code. Each is under its method's name: the screened hybrid HSE06; DD-r²SCAN, which is r²SCAN with a share of 1/ε∞ = 0.417 of unscreened exact exchange; the middle-range hybrid HISS; or plain r²SCAN, whose gap is too narrow. The cell has 144 sites, on r²SCAN's lattice, with one mean-value k-point and smooth cutoffs centred on 510 eV (HSE06 and HISS) and 540 eV (DD-r²SCAN and r²SCAN). Each charge's start came from a search of many sites, shapes and spins in r²SCAN and HSE06, on an earlier build. HSE06 relaxed those starts. To find two states that a downhill path joins, one charge's structure is then given the other charge and relaxed. Each method relaxed both states at those spins, and followed each along the line through the minima, with closed shells kept unpolarised. Lower electronic states were searched for at both minima's structures, and not at the other points. The points take a looser SCF tolerance than the default, which moved a test's energy by under 0.2 meV. Where the carrier leaves its orbital on the defect, the difference of the two curves is extended as a straight line. Levels have Kumagai and Oba's correction (Phys. Rev. B 89, 195205), and count from that method's own band edges. The ions beyond the cell are added, as a second vibration that a point charge displaces, to the relaxation energies, Huang–Rhys factors, light, barriers and cross-sections. Cross-sections follow Alkauskas, Yan and Van de Walle (Phys. Rev. B 90, 075202), on each method's anharmonic curves. All take HSE06's electron–phonon coupling with the bands within 26 meV of the edge, uncorrected for the cell's charge, and a point charge's Sommerfeld factor at HSE06's harmonic mean mass. That analysis is by our own code. There is no spin–orbit coupling, dispersion term, vibrational entropy or narrowing of the gap by vibrations.", "lab_check": {"result": "This kind missed most of the marks that were set before it was compared with measurements. Only its levels passed. The figures are HSE06's, mostly for Si, Ge and GaN, and no gate oxide or silicon nitride was checked.", "levels": "Passed in HSE06 and DD-r²SCAN, and missed in the other two. 55 of 57 were found, and missed by 0.13 eV on average (10% of the gap), and by up to 0.67. DD-r²SCAN's missed by 0.13, HISS's by 0.18 and r²SCAN's by 0.28. Differences within a host missed by 0.14 eV, which is 90% of their mean size, though those over 0.2 eV had the right sign in 93% of pairs. The only three in oxides (Ga₂O₃ and ZnO) were all about 0.4 eV too shallow (34 to 71% of their depth). HSE06's gaps of GaN and AlN are 8% too narrow, and the other hybrids' 5 to 16% too wide. Oxides' gaps may be further off.", "relaxation_energies": "Missed. 20 were too large by 0.17 eV on average (53% of the measured mean), as an offset and not a factor, and the other hybrids' were larger still. In GaN about 0.07 eV of that comes from how the measured ones are defined. Changes within a host were good to 28%, and those over 0.1 eV had the right sign in 96% of pairs. Ten phonon energies were 37% too low, largely as they leave out the ions beyond the cell.", "light": "Missed. All 16 energies were too low, by 0.45 eV on average (17%; DD-r²SCAN's missed by 12% and HISS's by 11%) and by up to 1.3 in ZnO, though changes over 0.2 eV within a host all had the right sign. Ten widths in GaN were within 11% on average, but their order was unreliable.", "cross_sections": "Missed badly. 30 of 44 got a value. The 16 that release under three times their relaxation energy were off by a median factor of 10, and by up to 10⁵. The other 14 were off by a median factor of about 6,000, and by up to 10¹⁰ or more, nearly all too low, as were all 7 at attractive centres.", "barriers": "Missed. The cross-sections' own had a value for only 11, which missed by 0.02 eV on average, or as much as their size. Of the 16 classical barriers on the curves, 8 were under 0.1 eV, and the rest were 0.12 to 2.3 eV. So a high barrier or a small cross-section here doesn't show that the real capture is slow."}, "known_error": "A random sample, of 69 levels of 25 defects, was repeated in HSE06 in a cell about twice as large, at one k-point. In gaps over 2 eV the levels moved by 0.3% of the gap on average, the relaxation energies by 1.5% of their mean and the barriers by 5% of theirs. In narrower gaps those were 1.3%, 7% and 27%, the last mostly in a few cases. Cross-sections typically moved under twofold, but at worst by over 10⁵ (in Ge). By the later, fuller set of those repeats, about one in nine distances between the minima, and one in seven Huang–Rhys factors, moved by 10% or more. Searching 26 crossings in all coordinates changed their barriers by about 20% of their mean, and lowered 5 by over 0.1 eV. In a small cell, VASP's HSE06 repeated 172 sums of the two relaxation energies to 0.3% of their mean in the wider gaps, and to 0.5% in the narrower. In one more it ended in another electronic state, and was 55% higher. A barrier that rests on an extended curve is rough. Searching 61 defects again, with three times the random moves, found a lower state at 7 of their 183 stable charges (4%).", "definitions": "Q is the mass-weighted distance along the straight line from the higher charge's minimum (x = 0) to the lower's (x = 1). A charge's relaxation energy is its energy at the other's structure above its own minimum. Its phonon energy is from the cell's curvature along Q about that minimum, and its Huang–Rhys factor counts the phonons in its relaxation. A barrier on the curves is the least classical energy at which the two states meet, with the carrier at its band's edge. Tunnelling or a crossing off the line can make a real activation energy far lower, and a repulsive centre's field adds to it. Marcus's is (released − λ)²/4λ, for the mean relaxation energy λ, where the two are within twofold. A capture is inverted if it releases more than the final charge's relaxation energy. Light's energies are vertical ones, between the level and that band's edge. They're given where they lie in the gap and both charges keep the carrier on the defect, and don't show that it glows. A width is at half height, for a Gaussian. It takes one vibration along the line for all those in the cell, and so is narrower than they would give wherever soft and stiff ones both take part. A cross-section is for direct capture by many phonons alone, into one final structure, and is the coefficient over √(3kT/m), with the density-of-states mass. It leaves out capture through excited or hydrogen-like states, other vibrations, Auger capture and light, so a real one can be far larger. The carrier is taken to be in its band, though many oxides trap holes by themselves. A host's atom between the sites, with an empty site beside it, has sometimes just swung aside by about 1 Å, with its bonds whole. A small v is a vacancy.", "notes_with_values_in_HSE06_unless_they_name_another_method": ["Some of these results are doubtful; see the notes after them."], "band_gap_eV": {"HSE06": 7.82, "DD-r²SCAN": 10.58, "HISS": 8.97, "r²SCAN": 6.61}, "level_above_valence_band_eV": {"HSE06": 3.95, "DD-r²SCAN": 5.82, "HISS": 4.74, "r²SCAN": 3.15}, "distance_between_the_minima_u½Å": {"HSE06": 4.76, "DD-r²SCAN": 5.06, "HISS": 4.91, "r²SCAN": 4.58}, "longest_move_of_an_atom_Å": {"HSE06": 1.06, "DD-r²SCAN": 0.97, "HISS": 1.07, "r²SCAN": 1.02}, "part_of_each_relaxation_energy_from_ions_beyond_the_cell_eV": 0.33, "states": [{"charge": 0, "net_spin_μB": 1, "structure_in_HSE06": "One Hf lies on a 4-fold site of Si, with 4 O at 1.91 to 1.93 Å. One H lies between the sites, with 6 O at 2.24 to 2.54 Å and 2 Si at 2.53 to 2.55 Å. Those two atoms are 2.97 Å apart.", "relaxation_energy_eV": {"HSE06": 2.09, "DD-r²SCAN": 2.02, "HISS": 2.34, "r²SCAN": 1.91}, "phonon_energy_meV": {"HSE06": 28, "DD-r²SCAN": 24, "HISS": 28, "r²SCAN": 27}, "Huang_Rhys_factor": {"HSE06": 66.0, "DD-r²SCAN": 74.0, "HISS": 74.0, "r²SCAN": 60.0}}, {"charge": -1, "net_spin_μB": 0, "structure_in_HSE06": "One Hf lies on a 4-fold site of Si, with 1 H at 1.91 Å and 4 O at 1.94 to 1.99 Å. One H lies between the sites, with 1 Si at 1.77 Å and 1 Hf at 1.91 Å. Those two atoms are 1.91 Å apart.", "relaxation_energy_eV": {"HSE06": 3.17, "DD-r²SCAN": 3.28, "HISS": 3.32, "r²SCAN": 3.02}, "phonon_energy_meV": {"HSE06": 54, "DD-r²SCAN": 55, "HISS": 55, "r²SCAN": 54}, "Huang_Rhys_factor": {"HSE06": 55.0, "DD-r²SCAN": 56.0, "HISS": 57.0, "r²SCAN": 53.0}}], "electron_capture": {"reaction": "Hf_Si–H_i(0) + e⁻ → Hf_Si–H_i(-1)", "centre": "neutral", "energy_released_eV": {"HSE06": 3.87, "DD-r²SCAN": 4.76, "HISS": 4.24, "r²SCAN": 3.46}, "barrier_on_the_curves_eV": {"r²SCAN": 0.05}, "Marcus's_barrier_eV": {"HSE06": 0.15, "DD-r²SCAN": 0.42, "HISS": 0.18, "r²SCAN": 0.1}, "emitted_light_eV": {"HSE06": 0.7, "DD-r²SCAN": 1.48, "HISS": 0.92, "r²SCAN": 0.44}, "its_width_at_0_K_eV": {"DD-r²SCAN": 0.62, "HISS": 0.6}, "absorbed_light_that_frees_the_carrier_eV": {"HSE06": 5.96, "DD-r²SCAN": 6.78, "HISS": 6.58, "r²SCAN": 5.37}, "doubts_on_the_cross_section": "With the coupling at Hf_Si–H_i(0) instead, HSE06 gives 7.7e-16 cm². A value over 8.7e-14 cm² passes what s-wave scattering allows at 300 K, so it only shows that the capture is very fast.", "direct_multiphonon_cross_section_at_300_K_cm²": {"HSE06": 1.8e-14, "HISS": 3.5e-15, "r²SCAN": 9.1e-14}, "its_range_among_the_hybrids_in_decades": 0.7, "in_HSE06": {"coupling_eV_per_u½Å": 0.1, "coupling_taken_at": "Hf_Si–H_i(-1)", "Sommerfeld_factor_at_300_K": 1.0, "coefficient_at_300_K_cm³_per_s": 3e-07, "cross_section_cm²": {"150 K": 1.8e-14, "450 K": 2e-14}, "its_activation_energy_near_300_K_eV": 0.0}}, "hole_capture": {"reaction": "Hf_Si–H_i(-1) + h⁺ → Hf_Si–H_i(0)", "centre": "attractive", "energy_released_eV": {"HSE06": 3.95, "DD-r²SCAN": 5.82, "HISS": 4.74, "r²SCAN": 3.15}, "barrier_on_the_curves_eV": {"DD-r²SCAN": "over 2.5"}, "Marcus's_barrier_eV": {"HSE06": 0.17, "DD-r²SCAN": 0.95, "HISS": 0.32, "r²SCAN": 0.05}, "emitted_light_eV": {"HSE06": 1.86, "DD-r²SCAN": 3.8, "HISS": 2.4, "r²SCAN": 1.24}, "its_width_at_0_K_eV": {"HSE06": 0.64, "DD-r²SCAN": 0.67, "HISS": 0.68, "r²SCAN": 0.61}, "absorbed_light_that_frees_the_carrier_eV": {"HSE06": 7.12, "DD-r²SCAN": 9.1, "HISS": 8.06, "r²SCAN": 6.17}, "doubts_on_the_cross_section": "With the coupling at Hf_Si–H_i(-1) instead, HSE06 gives 4.5e-20 cm². An attractive centre often captures much faster through its hydrogen-like states.", "direct_multiphonon_cross_section_at_300_K_cm²": {"HSE06": 2e-18, "HISS": 3e-21, "r²SCAN": 1.7e-15}, "its_range_among_the_hybrids_in_decades": 2.8, "in_HSE06": {"coupling_eV_per_u½Å": 0.027, "coupling_taken_at": "Hf_Si–H_i(0)", "Sommerfeld_factor_at_300_K": 63.0, "coefficient_at_300_K_cm³_per_s": 1.1e-11, "cross_section_cm²": {"150 K": 2.4e-18, "450 K": 3e-18}, "its_activation_energy_near_300_K_eV": 0.01}}, "agreement_between_methods": {"the_level_lies": {"in the gap's upper half": "HSE06, DD-r²SCAN and HISS", "in the gap's lower half": "r²SCAN"}, "the_lower_barrier_on_the_curves_is": {"the electron's": "HSE06, DD-r²SCAN, HISS and r²SCAN"}, "the_electron's_capture_is": {"inverted": "HSE06, DD-r²SCAN, HISS and r²SCAN"}, "the_hole's_capture_is": {"inverted": "HSE06, DD-r²SCAN, HISS and r²SCAN"}, "range_of_λ_among_the_hybrids_as_percent_of_its_mean": 7}, "atoms_in_HSE06": {"orbital_that_takes_the_carrier": "By Löwdin's projections at x = 0.44 and one k-point, which can make like atoms differ, it has 60% on H1 (mostly s), 9% on Hf1 (mostly d), 6% on O3 (mostly p) and 6% on O4 (mostly p), and 0% on the half of the atoms that is furthest from the defect.", "bonds_and_near_distances_that_change_most_Å_from_0_to_-1": ["Hf1–H1 2.971 → 1.908", "Si1–H1 2.528 → 1.770", "Si1–O6 1.603 → 1.669", "O3–Hf1 1.924 → 1.987", "O4–Hf1 1.925 → 1.984", "O2–Hf1 1.919 → 1.966"], "columns": "atom | place at x = 0, in Å from the defect's middle | move to x = 1, in Å | moments at x = 0 and 1, in μB | Bader charges likewise", "nearest_atoms": ["Hf1 | 0.20 1.42 -0.40 | 0.08 -0.13 0.13 | 0.02 0.00 | 2.73 2.66", "H1 | -0.20 -1.42 0.40 | 0.46 0.95 0.09 | 0.62 0.00 | 0.01 -0.63", "O1 | -0.85 2.82 0.37 | 0.02 -0.12 0.10 | 0.00 0.00 | -1.50 -1.52", "O2 | 1.36 2.09 -1.77 | 0.01 -0.06 0.04 | 0.00 0.00 | -1.50 -1.53", "O3 | -0.98 0.13 -1.21 | -0.06 0.19 -0.18 | 0.05 0.00 | -1.51 -1.54", "O4 | 1.38 0.75 0.96 | 0.40 0.34 0.05 | 0.02 0.00 | -1.51 -1.51", "O5 | 2.02 -1.70 0.32 | 0.03 0.06 -0.12 | 0.04 0.00 | -1.68 -1.68", "Si1 | 1.93 -0.64 1.53 | -0.12 0.14 -0.17 | 0.04 0.00 | 3.34 3.31", "O6 | 3.40 -0.42 2.12 | -0.07 -0.14 -0.09 | 0.00 0.00 | -1.68 -1.68"]}, "curves_in_HSE06": {"columns": "x | Q in u½Å | the cell's energy in eV above its own minimum, of Hf_Si–H_i(0) | of Hf_Si–H_i(-1). Brackets mark a point that the curve leaves out, as one charge's electrons are changing their state there or before it, and a dash one that wasn't obtained.", "points": ["-0.91 | -4.34 | 2.630 | 6.812", "-0.70 | -3.33 | 1.427 | 5.314", "-0.49 | -2.33 | 0.635 | 4.266", "-0.28 | -1.31 | 0.182 | 3.550", "0.00 | 0.00 | 0.000 | 2.838", "0.11 | 0.53 | 0.024 | 2.537", "0.22 | 1.06 | 0.088 | 2.204", "0.33 | 1.59 | 0.187 | 1.836", "0.44 | 2.12 | 0.318 | 1.441", "0.56 | 2.65 | 0.486 | 1.037", "0.67 | 3.18 | 0.699 | 0.653", "0.78 | 3.71 | 0.972 | 0.323", "0.89 | 4.24 | 1.319 | 0.090", "1.00 | 4.76 | 1.758 | 0.000", "1.14 | 5.45 | 2.495 | 0.183", "1.25 | 5.97 | 3.239 | 0.630", "1.37 | 6.51 | (4.196) | 1.430", "1.48 | 7.04 | – | 2.631"]}, "host_crystal": {"primitive_cell_Å": ["4.9192 0.0000 0.0000", "-2.4596 4.2602 0.0000", "0.0000 0.0000 5.4160"], "supercell_matrix": [[-2, 1, 0], [-2, -3, 0], [2, 1, 2]], "nearest_image_Å": 13, "means_over_directions_in_r²SCAN": {"optical_permittivity": 2.4, "static_permittivity": 4.5, "mean_longitudinal_optical_phonon_meV": 124}, "masses_of_one_band_and_valley_in_HSE06": {"electron": {"density_of_states": 0.49, "harmonic_mean": 0.49}, "hole": {"density_of_states": 4.2, "harmonic_mean": 3.0}}}, "notes_on_the_results": {"notes_with_values_in_HSE06_unless_they_name_another_method": ["This Hf_Si–H_i(0) lies 0.09 eV above the lowest that was found at that charge, and so is metastable. The level between the two charges' lowest states is at 4.05 eV from the valence band's edge.", "Hf_Si–H_i(0) is never the lowest charge (a negative U), by at least 0.83 eV: +1 and -1 are equal at 4.88 eV from the valence band's edge.", "In HSE06, DD-r²SCAN, HISS and r²SCAN an atom moves by over 0.6 Å, so one straight vibration describes the change only roughly.", "In DD-r²SCAN an atom ended over 0.25 Å from its start, so the values are for another structure than HSE06's.", "In DD-r²SCAN the bound on the hole's barrier holds only on this straight line. Two parabolas with the mean relaxation energy would cross at under half that height, so a bent path may be far lower.", "A level that involves a strongly relaxed state can depend on the cell. "]}, "run_times": ["HSE06 relaxation and search for lower electronic states in our DFT code, 4 runs (145 atoms): 17 to 29 s each on one H200.", "HSE06 in our DFT code: both charges' relaxations, the points of both curves, and the searches for lower electronic states (145 atoms): 211 s on one H200.", "HSE06 relaxation of the perfect supercell, and band edges in the primitive cell, in our DFT code (144 atoms): 15 s on one H200.", "HSE06 electron–phonon couplings with the band edges in our DFT code (145 atoms): 118 s on one H200.", "DD-r²SCAN in our DFT code: both charges' relaxations, the points of both curves, and the searches for lower electronic states (145 atoms): 261 s on one H200.", "DD-r²SCAN relaxation of the perfect supercell, and band edges in the primitive cell, in our DFT code (144 atoms): 14 s on one H200.", "HISS in our DFT code: both charges' relaxations, the points of both curves, and the searches for lower electronic states (145 atoms): 305 s on one H200.", "HISS relaxation of the perfect supercell, and band edges in the primitive cell, in our DFT code (144 atoms): 24 s on one H200.", "r²SCAN in our DFT code: both charges' relaxations, the points of both curves, and the searches for lower electronic states (145 atoms): 394 s on 32 vCPUs (AMD EPYC).", "r²SCAN relaxation of the perfect supercell, and band edges in the primitive cell, in our DFT code (144 atoms): 10 s on 32 vCPUs (AMD EPYC)."]}